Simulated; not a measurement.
{"formula": "CaNiPt3O8", "space_group": "R-3m", "property": "band gap and magnetic moments under pressure", "method": {"name": "r²SCAN+U (U = 2.4 eV on Ni), from cells of slightly less and more volume with the shape and atoms relaxed, at 0 K", "program": "dft", "known_error": "In our tests of r²SCAN on nine mostly stiff crystals without moments, the gap's dE/d ln V was on average 1.0 eV from the measured one and its dE/dP 7 meV per GPa, though a soft crystal's error per GPa can be many times that, and those tests say nothing of a magnet's slopes."}, "notes": ["The slopes leave out spin–orbit coupling, which can change them.", "The remaining notes are on the crystal's structure and ground state.", "In our tests on oxides of divalent Mn or Ni, the gap in r²SCAN with a U was mostly too narrow, by up to 1.8 eV.", "r²SCAN+U can choose the wrong magnetic order, or give one to a crystal that really has none."], "caution": "Some of these results are doubtful; see the notes after them.", "structure": {"cell": {"a": 6.175, "c": 16.236}, "sites": [["Ca", "3a", 0, 0, 0], ["Ni", "3b", 0, 0, 0.5], ["Pt", "9d", 0.5, 0, 0.5], ["O", "6c", 0, 0, 0.2259], ["O", "18h", 0.1607, 0.8393, 0.1036]], "relaxed_in": "r²SCAN+U (U = 2.4 eV on Ni)", "starting_structure": "a calculated one, made by putting other elements into a structure from the Materials Project or the Crystallography Open Database and relaxing it with the learned potential PET-OMat"}, "values": {"gap_slope_with_pressure_meV_per_GPa": 10.9, "gap_slope_with_log_volume_eV": -0.77, "least_direct_gap_slope_with_log_volume_eV": -0.68, "log_moment_slope_with_log_volume": -0.03, "hydrostatic_bulk_modulus_GPa": 71.0}, "ground_state": {"method": "r²SCAN+U", "program": "dft", "energy_above_hull_meV_per_atom": 12, "band_gap_eV": 2.24, "band_gap_with_spin_orbit_eV": 2.25, "magnetic_order": "antiferromagnetic"}, "notes_on_the_results": {"notes": ["With 2% less and more volume (steps of 0.02 in ln V), and the shape and atoms relaxed, in the same magnetic order, the pressure changes by +1.47 and −1.37 GPa, which is a bulk modulus of 71.0 GPa. Each 1% of volume changes a by 0.13% and c by 0.74%.", "The r²SCAN+U gap changes by +15 meV when squeezed and by −16 meV when stretched, so dE/d ln V is −0.77 eV and dE/dP is 10.9 meV per GPa.", "The least direct gap changes by +13 meV when squeezed and by −14 meV when stretched, so its dE/d ln V is −0.68 eV and its dE/dP is 9.6 meV per GPa.", "The integral of the spin density's size, which is 0.16 μB per atom, changes by +0.06% when squeezed and by −0.05% when stretched, so d ln m/d ln V is −0.03.", "A slope of under 1 eV in the volume is within the method's error, so even its sign is unsure."]}, "run_times": {"this_property": ["r²SCAN+U relaxation in a fixed cell, 7 runs (26 atoms, 108 k-points, spin-polarised): from 87 s (1 step) to 3.1 min (4 steps) on 16 vCPUs, summing to 16 min.", "r²SCAN+U single point with band energies, 3 runs (26 atoms, 108 k-points, bands at 45 k-points, spin-polarised): 61 to 97 s each on 16 vCPUs (AMD EPYC), summing to 3.6 min.", "Together these used 5.1 vCPU-hours."]}}